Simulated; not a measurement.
{"formula": "Ge3AsP2", "space_group": "C2/m", "property": "effective masses", "method": {"name": "r²SCAN+rVV10 without spin–orbit coupling or phonons, as the bare bands' conductivity masses, averaged over each edge's carriers at 300 K", "program": "The DFT code and BoltzTraP2 26.3.1", "known_error": "In our tests against HSE06 with spin–orbit coupling, r²SCAN's mean masses were 8% off for the electrons of 12 semiconductors and 13% off for the holes of nine, which were mostly too light."}, "notes": ["A carrier's mass is the harmonic mean over directions.", "The distance to the next band is the least at one k-point, among the states within 0.1 eV of the edge.", "Coordinates of k are in the reciprocal axes of the conventional cell."], "caution": "The crystal's structure or ground state is in some doubt; see the notes after the results.", "values": {"electron_mass_mₑ": 0.4, "electron_masses_by_direction_mₑ": {"at 18° from the normal to the ab plane": 0.26, "along b": 0.4, "at 18° from a": 0.87}, "electron_mass_within_layers_mₑ": 0.32, "electron_density_of_states_mass_mₑ": 0.73, "effective_density_of_conduction_states_at_300_K_per_cm3": 1.6e+19, "conduction_bottom_at": "near k = (1, 0.47, −0.5)", "distance_to_the_next_conduction_band_eV": 0.27, "hole_mass_mₑ": 0.37, "hole_masses_by_direction_mₑ": {"along a": 0.15, "along b": 0.88, "normal to the ab plane": 2.6}, "hole_mass_within_layers_mₑ": 0.63, "hole_density_of_states_mass_mₑ": 0.86, "effective_density_of_valence_states_at_300_K_per_cm3": 2e+19, "valence_top_at": "zone-boundary point k = (1, 0, −0.5)", "distance_to_the_next_valence_band_eV": 0.51}, "structure": {"cell": {"a": 15.792, "b": 3.677, "c": 9.457, "beta": 103.54}, "sites": [["Ge", "4i", 0.0686, 0, 0.0932], ["Ge", "4i", 0.2584, 0, 0.7122], ["Ge", "4i", 0.3699, 0, 0.5701], ["As", "4i", 0.032, 0, 0.3353], ["P", "4i", 0.3371, 0, 0.3158], ["P", "4i", 0.346, 0, 0.9484]], "relaxed_in": "r²SCAN+rVV10", "starting_structure": "a calculated one, made by putting other elements into a structure from the Materials Project or the Crystallography Open Database and relaxing it with the learned potential PET-OMat"}, "ground_state": {"method": "r²SCAN+rVV10", "program": "dft", "energy_above_hull_meV_per_atom": 1, "magnetic_order": "none"}, "notes_on_the_results": {"notes": ["The remaining notes are on the crystal's structure and ground state.", "At its size, the gap in r²SCAN+rVV10 is typically 20 to 40% too narrow, by our tests, and can be under half the real one."]}, "run_times": {"this_property": ["r²SCAN+rVV10 single point with band energies, 5 runs (12 atoms, 108 k-points): from 7 s (bands at 69 k-points) to 20 s (bands at 273 k-points) on 16 vCPUs (AMD EPYC), summing to 81 s.", "r²SCAN+rVV10 single point with band energies (12 atoms, 108 k-points, bands at 1 k-point): 9 s on 4 vCPUs (AMD EPYC).", "BoltzTraP2, band interpolation and Boltzmann transport (12 atoms, 5 bands, 554 irreducible k-points): 5 s on 4 vCPUs (Intel Xeon).", "Together these used 23 vCPU-minutes."]}}